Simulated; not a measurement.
{"formula": "BeSnAs2", "space_group": "I-42d", "property": "thermal expansion", "method": {"name": "the quasi-harmonic approximation to first order (Grüneisen's relation), by finite displacements in r²SCAN", "program": "The DFT code for the forces and stresses, with our own scripts for the phonons and their sums", "known_error": "In our test of r²SCAN on 31 insulators without moments, mostly simple and all bonded in three dimensions, the mean coefficient near 300 K was typically 9% from the measured one, and nine in ten were within 20%, while the seven whose axes were compared, all uniaxial, were typically 1 × 10⁻⁶/K off along an axis and 4 at worst, which a crystal that expands more may exceed."}, "notes": ["The phonons are frozen waves at 3 special wavevectors, in supercells of up to 32 atoms, with the crystal pulled and pushed by up to 0.8%.", "The modes and the stiffness are kept as at 0 K, so above 300 K a real crystal's coefficient usually rises further than these do.", "The full quasi-harmonic approximation, which lets the crystal soften as it swells and here, as a simplification, takes each frequency as a straight line in the strain, tends to overshoot in insulators.", "The listed modes are at the volume of 0 K, and their Grüneisen parameters are for pressure from all sides. A single mode's is less sure than a group's, above all at a low frequency.", "Left out are defects, melting and other changes of phase, and any anharmonicity beyond the modes' shift with strain.", "A mean coefficient is over the directions, and at one temperature unless a range is named. The bulk moduli are Reuss's bound. Those at 0 and 300 K are the static lattice's at those temperatures' volumes, so they have only the softening that comes from swelling. The modes are grouped by frequency, and their Grüneisen parameters are weighted by heat capacity. Those, the thermal pressures and any compliances are at the volume of 0 K with zero-point motion, and the mean coefficient is the thermal pressure over three times the modulus there.", "Wavevectors q are in the reciprocal axes of the conventional cell.", "The values leave out spin–orbit coupling.", "The remaining notes are on the crystal's structure and ground state.", "With spin–orbit coupling a gap in r²SCAN is usually too narrow, so it needn't be nearer the real one than the gap without."], "values": {"mean_linear_expansion_at_300_K_1e-6_per_K": 6.4, "expansion_by_axis_at_300_K_1e-6_per_K": {"a": 6.0, "b": 6.0, "c": 7.4}, "thermal_pressure_by_axis_at_300_K_MPa_per_K": {"a": 1.3, "b": 1.3, "c": 1.3}, "compliances_at_0_K_per_TPa": {"S11 + S12": 8.08, "S13": -3.13, "S33": 11.4}, "mean_linear_expansion_by_temperature_1e-6_per_K": {"100 K": 2.3, "200 K": 5.1, "300 K": 6.4, "400 K": 7.1, "500 K": 7.4, "700 K": 7.8, "1000 K": 7.9, "1300 K": 8.0}, "mean_linear_expansion_from_300_to_1000_K_1e-6_per_K": 7.6, "fully_quasi_harmonic_expansion_at_300_K_1e-6_per_K": 6.6, "mean_gruneisen_parameter_at_300_K": 0.79, "mean_frequency_by_third_of_the_modes_cm-1": {"lowest": 90, "middle": 201, "highest": 416}, "gruneisen_parameter_by_third_of_the_modes": {"lowest": 0.1, "middle": 1.0, "highest": 1.5}, "part_of_mean_expansion_by_third_of_the_modes_1e-6_per_K": {"lowest": 0.2, "middle": 2.9, "highest": 3.4}, "thermal_pressure_at_300_K_MPa_per_K": 1.3, "zero_point_swelling_percent_of_volume": 0.59, "volume_at_300_K_Å3_per_atom": 22.44, "density_at_300_K_g_per_cm3": 5.13, "static_bulk_modulus_GPa": 68, "bulk_modulus_at_0_K_GPa": 67, "bulk_modulus_at_300_K_GPa": 66, "heat_capacity_at_constant_pressure_at_300_K_J_per_K_mol_atoms": 21.9, "specific_heat_at_300_K_J_per_g_K": 0.316, "calculated_wavevectors": [{"at": "q = (0, 0, 1/2)", "percent_of_zone": 25.0, "modes_as_cm-1_and_gruneisen_parameter": [[44, 0.5], [44, 0.5], [64, 0.9], [79, -0.6], [79, -0.6], [103, -0.1], [120, 0.1], [128, 0.0], [128, 0.0], [186, 1.2], [197, 1.03], [199, 1.1], [225, 1.18], [225, 1.18], [229, 1.07], [229, 1.07], [231, 1.13], [232, 1.1], [446, 1.82], [446, 1.82], [478, 1.54], [478, 1.54], [512, 1.69], [519, 1.66]]}, {"at": "q = (1/2, 0, 0)", "percent_of_zone": 50.0, "modes_as_cm-1_and_gruneisen_parameter": [[66, -0.1], [71, 0.1], [77, -0.1], [85, 0.2], [103, 0.3], [113, 0.5], [120, 0.2], [136, 0.3], [145, 0.7], [171, 1.05], [178, 1.01], [187, 1.11], [214, 1.08], [219, 1.04], [233, 1.16], [233, 1.12], [236, 1.05], [238, 1.08], [445, 1.84], [462, 1.63], [469, 1.65], [481, 1.66], [492, 1.89], [492, 1.65]]}, {"at": "q = (1/2, 1/2, 1/2)", "percent_of_zone": 25.0, "modes_as_cm-1_and_gruneisen_parameter": [[66, -0.4], [66, -0.4], [70, -0.3], [70, -0.3], [87, -0.1], [87, -0.1], [113, 0.2], [113, 0.2], [176, 0.94], [176, 0.94], [196, 0.96], [196, 0.96], [227, 1.12], [227, 1.12], [227, 1.11], [227, 1.11], [232, 1.08], [232, 1.08], [463, 1.68], [463, 1.68], [466, 1.66], [466, 1.66], [514, 1.68], [514, 1.68]]}]}, "structure": {"cell": {"a": 5.613, "c": 11.295}, "sites": [["Be", "4a", 0, 0, 0], ["Sn", "4b", 0, 0, 0.5], ["As", "8d", 0.1974, 0.25, 0.125]], "relaxed_in": "r²SCAN", "starting_structure": "a calculated one from the Materials Project"}, "ground_state": {"method": "r²SCAN", "program": "dft", "energy_above_hull_meV_per_atom": 0, "magnetic_order": "none"}, "notes_on_the_results": {"notes": ["As a check, a set that samples the zone more coarsely (2 special wavevectors, in supercells of up to 16 atoms) gives a mean coefficient of 6.3 × 10⁻⁶/K and a mean Grüneisen parameter of 0.77, both at 300 K. Along an axis the two sets' coefficients differ by up to 0.2 × 10⁻⁶/K. Both sets were chosen by the learned potentials PET-OMAD and PET-MAD, which give 7.1 and 6.1 × 10⁻⁶/K for the mean coefficient at 300 K, on structures that the potentials relaxed and DFT didn't.", "In the coarser set of wavevectors, the Grüneisen parameters of the groups of modes differ by up to 0.08, and their mean frequencies by up to 2%.", "Modes with a negative Grüneisen parameter cancel 5% of what the rest adds to the mean coefficient. In the coarser set that share is 6%.", "In DFT the crystal has no imaginary mode at the wavevectors that were calculated for these numbers, near the volume that zero-point motion gives it. It is stable throughout the zone in the learned potentials PET-OMAD, PET-MAD and PET-OMat, on structures that the potentials relaxed and DFT didn't.", "A separate calculation of its harmonic spectrum, by frozen waves, found no imaginary mode at its own wavevectors.", "The remaining notes are on the crystal's structure and ground state.", "At its size, the gap in r²SCAN is typically 20 to 40% too narrow, by our tests, and can be under half the real one."]}, "run_times": {"this_property": ["The learned potential PET-OMAD, relaxation, and quasi-harmonic phonons in supercells (8-atom unit cell): 2.2 min on 4 vCPUs (AMD EPYC).", "The learned potential PET-MAD, relaxation, and quasi-harmonic phonons in supercells (8-atom unit cell): 2.7 min on 4 vCPUs (AMD EPYC).", "The learned potential PET-OMat, relaxation, and quasi-harmonic phonons in supercells (8-atom unit cell): 2.2 min on 4 vCPUs (AMD EPYC).", "r²SCAN single point, 12 runs (8 atoms, 147 k-points): 9 to 26 s each on 4 vCPUs, summing to 2.6 min.", "r²SCAN single point, 120 runs: from 9 s (16 atoms, 64 k-points) to 45 s (32 atoms, 48 k-points) on 16 vCPUs, summing to 39 min.", "Together these used 11 vCPU-hours."]}}